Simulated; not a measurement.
{"material": "amorphous SiO₂/largely crystalline HfO₂ with an oxide layer of 75% Th and 25% Mg", "family": "dipole layers between amorphous silica and largely crystalline hafnia", "design": {"dopant": "Th", "codopant": "Mg", "share": 25}, "added_cations_1e14_per_cm2": {"Mg": 1.81, "Th": 5.44}, "method": "Learned potentials made this structure. NEP89 quenched the two films, and PET-MAD relaxed them, and then, with every mass set to 25 u, melted the middle of the stack at 5000 K, held it at 3200 K for 4.5 ps, cooled it to 1400 K in 9 ps and then to 100 K, and relaxed it. r²SCAN at 500 eV (PAW, Γ point, dipole correction) then relaxed it for up to 12 steps, towards 0.12 eV/Å. Atoms tagged 0 stayed where the potentials put them, and those tagged 2 moved as one body. The undoped stacks' and crystalline oxides' values were calculated beforehand in the DFT code, with the same PAW files. A threshold shift is the vacuum step of a blank, which is the same stack with a layer of HfO₂, less this stack's.", "check_against_measurements": "This method missed its check: for six elements, differences between mean shifts were 0.32 V off, where 0.25 was allowed and predicting no change gives 0.44. That supports a large change's direction, and not its size. The other quantities are unchecked. No measured shift was compared for Th.", "limits": "There is no silicon channel, gate metal or fixed charge, and the layer was put at the interface by hand. The potentials have no explicit long-range electrostatics. PET-MAD's energies favour large dipoles more than r²SCAN's do, so it probably exaggerates differences between layers. The slab's free faces can set its gap. The melt's height is fixed by an assumed volume for each oxide, which the added thickness mostly repeats.", "note": "This is one small glass. Its step scatters from glass to glass by 0.6 to 1.2 V, depending on the layer, so only the mean of many is a prediction. A state's shares are as the DFT code divides it among the atoms, and another division would give other shares.", "zero_of_the_shifts": "The blank only adds HfO₂ to HfO₂, which should shift nothing, yet its vacuum step lies 0.26 ± 0.05 V from that of the stack with no layer, for an unknown cause. So the zero of these shifts is unsure by about that much, and those from the blank were mostly more negative than the measured ones.", "threshold_shift_of_all_cells_V": {"mean": -0.426, "standard_error": 0.066, "cells": 126, "mean_from_the_stack_with_no_layer": -0.151}, "r2SCAN": {"vacuum_step_hafnia_less_silica_eV": -0.393, "slab_gap_eV": 3.947, "highest_filled_state_shares": {"O": 0.93, "Si": 0.0, "Hf": 0.03, "Th": 0.03, "Mg": 0.0}, "lowest_empty_state_shares": {"O": 0.4, "Si": 0.0, "Hf": 0.29, "Th": 0.31, "Mg": 0.0}, "threshold_shift_V": -1.196, "largest_force_left_eV_per_angstrom": 0.092, "dopants": {"Mg": {"effective_coordination_number": 3.33, "oxygen_bond_angstrom": 1.943, "share_of_its_oxygens_on_Si": 0.71, "share_of_its_oxygens_on_Hf": 0.43}, "Th": {"effective_coordination_number": 5.68, "oxygen_bond_angstrom": 2.331, "share_of_its_oxygens_on_Si": 0.31, "share_of_its_oxygens_on_Hf": 0.72}}, "Si_O_Si_bridges": 41, "oxygens_on_one_Si": 14, "O_O_bonds": 0}, "structure_from_the_learned_potentials": {"cell_angstrom": [10.5, 10.5, 29.0], "elements": "O Si O O Si O O O O O O O Si Si O O Si Si O O Si O O O O O O Si Si O Si Si O Si Si Si O Si O O O Si Si O O O O O Si Si O O Si Si O O O O O O Si O O O O Si O O O O Si O O O O Hf O O Hf O O O O O O O Hf O O O O O O Hf O O O O Hf O O O Hf Hf O O Hf Hf O O O O O O O O Hf O Hf O Hf Hf O Hf O Hf O Hf O Hf Hf O Hf O O Hf O Hf Hf O O Hf O Hf O Th Mg O Th O Th O Th O Th O Th O O O O O O O O Mg", "tags": "1110101000100111000001001001111110110001010111110001001000010100101100101222221122111122212121221122121111222111111212221222212121112121222112111111111111111111111111", "positions_angstrom": [[3.084, 5.815, 11.678], [4.184, 0.81, 10.202], [4.322, 3.904, 10.403], [10.174, 3.996, 5.176], [7.341, 6.239, 17.179], [6.128, 1.006, 5.654], [5.711, 1.442, 10.222], [4.032, 7.667, 8.277], [0.287, 7.834, 7.492], [8.171, 8.088, 7.842], [9.374, 0.35, 11.888], [9.475, 1.37, 5.567], [5.433, 10.312, 6.548], [3.305, 3.424, 9.246], [9.586, 9.088, 9.831], [0.725, 6.996, 12.236], [9.619, 8.668, 8.242], [2.504, 10.096, 6.81], [2.319, 4.42, 5.554], [2.261, 8.677, 6.008], [0.765, 8.012, 5.948], [7.088, 7.006, 9.99], [1.303, 0.606, 6.437], [10.314, 9.224, 5.337], [10.015, 7.64, 14.501], [5.412, 8.695, 6.231], [7.575, 3.194, 5.478], [2.287, 7.204, 11.818], [4.74, 7.827, 13.456], [3.109, 3.427, 12.808], [7.216, 7.937, 11.351], [8.647, 10.296, 10.54], [9.891, 3.959, 9.848], [4.936, 7.294, 6.973], [3.944, 4.478, 11.899], [0.655, 3.045, 10.521], [6.409, 2.52, 7.78], [6.594, 1.3, 8.842], [6.242, 6.45, 7.42], [1.862, 3.848, 9.82], [8.523, 5.543, 8.4], [9.767, 6.974, 13.074], [10.264, 0.127, 6.221], [8.075, 0.975, 9.503], [5.286, 9.048, 17.424], [4.354, 9.701, 10.009], [5.451, 4.469, 12.521], [5.944, 7.556, 12.3], [9.132, 2.937, 5.884], [0.816, 5.0, 5.808], [6.099, 10.469, 8.031], [2.336, 7.977, 10.357], [6.217, 2.586, 6.155], [9.75, 4.507, 8.274], [7.265, 7.109, 15.814], [9.269, 3.171, 7.489], [0.504, 5.069, 7.406], [4.152, 6.164, 6.097], [0.719, 6.55, 5.244], [5.154, 9.076, 14.343], [3.755, 4.588, 6.327], [3.238, 8.087, 12.805], [2.544, 9.824, 8.402], [3.454, 4.271, 7.891], [4.805, 6.464, 14.341], [7.463, 6.754, 8.413], [3.49, 1.801, 9.08], [7.254, 9.507, 10.945], [3.888, 0.28, 6.407], [4.923, 3.544, 5.829], [3.307, 8.705, 9.283], [9.679, 10.195, 7.684], [3.952, 0.661, 20.164], [2.728, 2.494, 21.804], [0.002, 2.486, 21.999], [4.132, 7.735, 22.294], [2.76, 0.737, 23.755], [8.012, 0.738, 23.755], [7.68, 2.284, 19.49], [1.94, 2.764, 15.864], [10.496, 5.982, 22.003], [8.006, 4.236, 23.77], [1.008, 4.323, 17.813], [3.83, 4.328, 20.034], [6.065, 3.207, 14.797], [4.007, 3.869, 17.075], [9.379, 4.232, 22.294], [2.756, 4.234, 23.765], [0.321, 0.731, 23.814], [1.732, 5.094, 14.728], [2.719, 5.98, 21.807], [8.974, 7.662, 20.21], [7.969, 5.98, 21.809], [3.487, 8.1, 17.207], [7.979, 2.496, 21.809], [0.002, 9.48, 21.995], [8.884, 2.462, 17.97], [0.746, 0.565, 16.775], [1.47, 2.485, 23.386], [8.009, 7.733, 23.76], [9.003, 5.513, 13.2], [5.567, 7.74, 23.824], [8.97, 1.218, 13.701], [2.374, 5.128, 16.588], [9.964, 2.662, 14.944], [8.397, 9.102, 17.52], [4.132, 4.236, 22.294], [6.721, 2.488, 23.391], [5.248, 9.485, 22.002], [6.962, 0.32, 19.443], [6.596, 4.854, 16.698], [6.552, 6.486, 18.619], [3.956, 6.198, 17.657], [9.679, 4.337, 20.19], [6.363, 0.837, 16.756], [0.317, 7.734, 23.819], [2.483, 0.702, 15.546], [5.572, 0.736, 23.817], [9.384, 7.731, 22.291], [5.565, 4.236, 23.823], [5.108, 0.275, 18.543], [4.138, 0.738, 22.29], [2.757, 7.733, 23.761], [6.716, 5.986, 23.394], [5.253, 2.489, 22.001], [5.213, 4.663, 18.576], [5.245, 5.988, 22.008], [8.665, 9.52, 19.448], [2.726, 9.484, 21.806], [8.334, 5.79, 19.675], [5.114, 2.339, 16.358], [9.397, 0.77, 20.2], [1.468, 9.481, 23.386], [0.134, 9.247, 18.801], [7.978, 9.484, 21.807], [0.12, 2.447, 16.992], [0.314, 4.232, 23.82], [9.389, 0.733, 22.289], [6.719, 9.485, 23.388], [1.449, 1.138, 13.778], [8.613, 7.721, 12.155], [1.465, 5.98, 23.39], [4.247, 1.401, 14.723], [1.358, 3.316, 13.973], [1.64, 7.013, 16.92], [0.022, 8.71, 16.422], [9.004, 4.078, 11.915], [5.749, 2.504, 18.489], [6.689, 5.26, 14.308], [0.854, 1.496, 10.371], [1.541, 3.93, 19.949], [2.406, 9.227, 15.84], [1.69, 10.46, 19.72], [0.334, 3.396, 12.102], [5.597, 1.978, 12.924], [9.177, 10.245, 15.052], [6.965, 9.53, 15.671], [8.86, 6.057, 17.726], [3.031, 8.994, 18.846], [7.062, 0.605, 13.834], [3.692, 0.992, 17.247], [6.985, 4.237, 19.74], [7.847, 2.8, 12.734], [1.23, 2.069, 18.996], [3.609, 0.968, 11.682], [1.659, 0.719, 11.925]]}, "structure_after_r2SCAN": {"cell_angstrom": [10.5, 10.5, 29.0], "elements": "O Si O O Si O O O O O O O Si Si O O Si Si O O Si O O O O O O Si Si O Si Si O Si Si Si O Si O O O Si Si O O O O O Si Si O O Si Si O O O O O O Si O O O O Si O O O O Si O O O O Hf O O Hf O O O O O O O Hf O O O O O O Hf O O O O Hf O O O Hf Hf O O Hf Hf O O O O O O O O Hf O Hf O Hf Hf O Hf O Hf O Hf O Hf Hf O Hf O O Hf O Hf Hf O O Hf O Hf O Th Mg O Th O Th O Th O Th O Th O O O O O O O O Mg", "tags": "1110101000100111000001001001111110110001010111110001001000010100101100101222221122111122212121221122121111222111111212221222212121112121222112111111111111111111111111", "positions_angstrom": [[3.032, 5.888, 11.51], [4.153, 0.803, 10.167], [4.322, 3.894, 10.354], [10.174, 3.996, 5.176], [7.362, 6.543, 16.93], [6.128, 1.006, 5.654], [5.688, 1.433, 10.196], [4.032, 7.667, 8.277], [0.287, 7.834, 7.492], [8.171, 8.088, 7.842], [9.397, 0.367, 11.823], [9.475, 1.37, 5.567], [5.433, 10.312, 6.548], [3.295, 3.392, 9.217], [9.583, 9.084, 9.825], [0.635, 7.048, 12.09], [9.619, 8.668, 8.242], [2.504, 10.096, 6.81], [2.319, 4.42, 5.554], [2.261, 8.677, 6.008], [0.765, 8.012, 5.948], [7.056, 7.013, 9.978], [1.303, 0.606, 6.437], [10.314, 9.224, 5.337], [10.007, 7.754, 14.384], [5.412, 8.695, 6.231], [7.575, 3.194, 5.478], [2.204, 7.25, 11.731], [4.627, 7.955, 13.384], [3.098, 3.54, 12.713], [7.143, 7.995, 11.304], [8.651, 10.312, 10.5], [9.885, 3.962, 9.815], [4.936, 7.294, 6.973], [3.907, 4.581, 11.794], [0.627, 2.995, 10.447], [6.409, 2.52, 7.78], [6.594, 1.3, 8.842], [6.242, 6.45, 7.42], [1.846, 3.802, 9.774], [8.523, 5.543, 8.4], [9.731, 7.042, 12.996], [10.264, 0.127, 6.221], [8.083, 1.003, 9.47], [5.315, 9.265, 17.201], [4.354, 9.69, 10.008], [5.412, 4.663, 12.396], [5.842, 7.647, 12.23], [9.132, 2.937, 5.884], [0.816, 5.0, 5.808], [6.099, 10.469, 8.031], [2.26, 8.019, 10.28], [6.217, 2.586, 6.155], [9.75, 4.507, 8.274], [7.246, 7.37, 15.541], [9.269, 3.171, 7.489], [0.504, 5.069, 7.406], [4.152, 6.164, 6.097], [0.719, 6.55, 5.244], [5.062, 9.233, 14.208], [3.755, 4.588, 6.327], [3.126, 8.157, 12.719], [2.544, 9.824, 8.402], [3.454, 4.271, 7.891], [4.677, 6.612, 14.296], [7.463, 6.754, 8.413], [3.503, 1.782, 9.004], [7.231, 9.547, 10.864], [3.888, 0.28, 6.407], [4.923, 3.544, 5.829], [3.302, 8.708, 9.273], [9.679, 10.195, 7.684], [3.94, 0.997, 19.902], [2.708, 2.85, 21.524], [-0.017, 2.841, 21.719], [4.113, 8.091, 22.014], [2.741, 1.093, 23.475], [7.992, 1.093, 23.476], [7.665, 2.599, 19.24], [1.957, 3.006, 15.68], [10.476, 6.338, 21.723], [7.986, 4.592, 23.49], [1.023, 4.638, 17.527], [3.845, 4.666, 19.786], [6.115, 3.395, 14.625], [4.041, 4.172, 16.785], [9.359, 4.588, 22.015], [2.736, 4.59, 23.485], [0.302, 1.086, 23.534], [1.675, 5.316, 14.452], [2.7, 6.336, 21.527], [8.967, 7.989, 19.949], [7.95, 6.336, 21.529], [3.511, 8.344, 16.96], [7.959, 2.852, 21.529], [-0.017, 9.836, 21.716], [8.863, 2.781, 17.72], [0.795, 0.83, 16.687], [1.45, 2.841, 23.107], [7.989, 8.089, 23.48], [9.02, 5.564, 13.095], [5.548, 8.096, 23.544], [9.004, 1.387, 13.564], [2.403, 5.399, 16.283], [9.955, 2.858, 14.792], [8.372, 9.357, 17.311], [4.112, 4.592, 22.014], [6.701, 2.844, 23.111], [5.229, 9.841, 21.723], [6.945, 0.624, 19.216], [6.646, 5.132, 16.486], [6.557, 6.804, 18.35], [3.966, 6.466, 17.452], [9.678, 4.705, 19.91], [6.34, 1.063, 16.596], [0.298, 8.089, 23.539], [2.484, 0.937, 15.396], [5.552, 1.092, 23.537], [9.364, 8.087, 22.012], [5.545, 4.592, 23.543], [5.117, 0.477, 18.33], [4.118, 1.094, 22.011], [2.737, 8.089, 23.482], [6.696, 6.341, 23.115], [5.234, 2.845, 21.722], [5.22, 4.961, 18.329], [5.226, 6.344, 21.728], [8.669, 9.848, 19.213], [2.707, 9.84, 21.526], [8.32, 6.126, 19.418], [5.117, 2.585, 16.186], [9.368, 1.131, 19.923], [1.449, 9.836, 23.107], [0.136, 9.527, 18.587], [7.959, 9.839, 21.527], [0.142, 2.728, 16.843], [0.295, 4.588, 23.541], [9.369, 1.088, 22.009], [6.699, 9.841, 23.109], [1.394, 1.28, 13.666], [8.499, 7.776, 12.16], [1.445, 6.336, 23.111], [4.253, 1.6, 14.564], [1.317, 3.488, 13.826], [1.674, 7.254, 16.675], [0.027, 8.93, 16.258], [9.005, 4.173, 11.767], [5.752, 2.824, 18.248], [6.657, 5.471, 14.146], [0.809, 1.454, 10.262], [1.546, 4.339, 19.684], [2.382, 9.47, 15.638], [1.725, 10.818, 19.362], [0.28, 3.367, 12.004], [5.604, 2.135, 12.795], [9.215, 10.429, 14.905], [6.94, 9.767, 15.491], [8.885, 6.41, 17.466], [3.094, 9.273, 18.597], [7.085, 0.762, 13.69], [3.679, 1.258, 17.094], [6.988, 4.565, 19.485], [7.839, 2.873, 12.493], [1.188, 2.445, 18.786], [3.537, 1.017, 11.61], [1.598, 0.714, 11.86]]}, "run_times": ["melt and quench of 2 cells with the learned potential PET-MAD, 64 runs (166 atoms): 3,061 to 6,061 s each on 4 vCPUs (AMD EPYC, Intel Xeon).", "r²SCAN relaxation, 127 runs (166 atoms): 162 to 914 s each on 16 vCPUs (AMD EPYC, Intel Xeon).", "HSE06 single point, 4 runs (166 atoms): 492 to 948 s each on 16 vCPUs (AMD EPYC, Intel Xeon)."]}